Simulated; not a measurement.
{"material": "amorphous Al₆₁Si₂₁Ti₁₈ oxide", "family": "silicate glasses and oxynitrides", "design": {"base": "Al", "second": "Ti", "second_percent": 18, "third": "Si", "third_percent": 21, "fourth": null, "fourth_percent": 0, "nitrogen": 0}, "nominal_atomic_percent": {"Al": 22.63, "O": 62.89, "Si": 7.79, "Ti": 6.68}, "method": "One cell of this glass, which learned potentials quenched from the melt and DFT then relaxed. One cell's values scatter about the glass's. Springs kept the hot anions from pairing. So fast a quench leaves more disorder than a real glass has, and the composition may really crystallise or unmix. VASP then calculated the cells in r²SCAN+rVV10 at one k-point, without spin. A cell counts as relaxed if no force is over 0.15 eV/Å. A learned potential proposes how the ions follow a strain or a field, and directions in which it slides are pinned. That can leave one cell's modulus a fifth too high. The moduli are Voigt's averages, an upper bound. Neighbours are counted within 1.32 times the cation's usual distance to its three nearest anions, and their means are over the cations. The mean bond length averages each kind of bond's median. The formation energy is from the elements' crystals and molecules, whose runs had their own cutoff and k-meshes, with no correction. The electrons' responses are plain r²SCAN's. The spectrum is of independent electrons on a finer mesh, with the empty bands raised by HSE06's shift. Tauc's line is fitted where α is 30,000 to 200,000 per cm, and no gap is given where it ends well below the cells' lowest transitions. The index is at 633 nm, from ε∞ in a finite field, with that spectrum's dispersion.", "check_against_measurements": {"summary": "Against measurements on dense films and bulk glasses of oxides and oxynitrides, this method's mean error, and its root-mean-square error in a change, were: density 1% low and 5% (45 cases); Young's modulus 18% low and 21% (29 cases); index 1% high and 3% (34 cases); dielectric constant κ 3% low and 37% (76 cases); Tauc gap 13% low and 23% (31 cases, and 1 with no value). Over amorphous materials of all sorts, they were 1% high and 2% for 50 bond lengths, and 1% high and 13% for 53 coordination numbers. No formation energy or thermal conductivity was compared.", "properties": {"density": {"bar": "met", "least_change_taken_as_resolved": "12%"}, "Young's modulus": {"bar": "missed, with an error in a change of 21% (23% among films), against a bar of 11% and 64% for predicting no change", "least_change_taken_as_resolved": "26%"}, "refractive index": {"bar": "missed, with an error in a change of 4.1% among films, against a bar of 3.5% and 19% for predicting no change", "least_change_taken_as_resolved": "7%"}, "dielectric constant κ": {"bar": "missed, with an error in a change of 37% (45% among films), against a bar of 15% and 90% for predicting no change", "least_change_taken_as_resolved": "45%"}, "Tauc gap": {"bar": "missed, with an error in a change of 23%, against a bar of 9% and 39% for predicting no change", "least_change_taken_as_resolved": "26%"}, "mean bond length": {"bar": "missed, with an error in a change of 2.7% among films, against a bar of 2% and 22% for predicting no change", "least_change_taken_as_resolved": "4%"}, "mean coordination number": {"bar": "missed, with an error in a change of 13% (15% among films), against a bar of 10% and 69% for predicting no change", "least_change_taken_as_resolved": "17%"}}}, "atoms_in_the_cell": {"Al": 22, "O": 63, "Si": 8, "Ti": 7}, "density_g_per_cm3": 3.098, "youngs_modulus_gpa": 112.389, "mean_coordination": 4.568, "mean_bond_length_angstrom": 1.804, "formation_energy_ev_per_atom": -3.154, "static_dielectric_constant": 9.607, "refractive_index": 1.774, "tauc_gap_ev": 4.163, "bulk_modulus_gpa": 85.351, "shear_modulus_gpa": 43.884, "electronic_dielectric_constant": 3.059, "hse06_gap_between_levels_at_gamma_ev": 3.856, "failures": [], "structure_from_the_learned_potential": {"cubic_cell_side_angstrom": 10.523, "positions_angstrom": {"Al": [[9.708, 10.38, 5.966], [8.437, 0.591, 3.158], [6.046, 0.786, 4.46], [8.989, 4.819, 0.006], [7.334, 10.41, 7.193], [6.287, 5.102, 0.848], [5.824, 3.943, 5.089], [8.094, 5.525, 3.77], [1.8, 1.933, 6.831], [3.834, 0.109, 9.859], [10.483, 4.766, 7.445], [4.617, 7.775, 0.339], [8.048, 2.758, 5.784], [9.395, 2.423, 8.223], [7.253, 7.821, 5.958], [3.645, 2.89, 3.726], [2.973, 5.676, 0.703], [10.338, 2.18, 1.538], [9.966, 7.96, 0.561], [0.183, 5.306, 2.02], [6.115, 7.132, 3.046], [5.822, 9.926, 1.623]], "O": [[7.853, 1.522, 4.52], [5.663, 5.617, 5.901], [4.339, 9.525, 0.621], [2.451, 2.144, 4.746], [4.695, 10.083, 4.17], [6.361, 2.962, 6.451], [8.341, 1.782, 9.546], [0.335, 7.814, 9.622], [1.503, 10.32, 3.68], [1.014, 1.735, 0.403], [7.451, 7.134, 4.331], [5.515, 8.303, 6.142], [8.347, 8.599, 0.216], [9.007, 0.972, 1.551], [2.598, 0.298, 6.786], [7.568, 4.149, 4.632], [0.372, 1.272, 5.673], [6.868, 5.629, 2.475], [2.185, 10.382, 9.497], [4.792, 5.033, 8.55], [8.188, 9.277, 6.133], [0.235, 2.115, 3.214], [5.463, 7.682, 9.281], [6.797, 10.454, 3.002], [3.397, 5.986, 6.861], [2.97, 4.151, 10.241], [6.602, 0.525, 0.487], [2.903, 7.185, 10.241], [4.564, 7.384, 3.968], [0.443, 9.308, 6.546], [0.399, 7.87, 4.289], [5.99, 8.172, 1.672], [7.394, 6.069, 10.195], [7.27, 6.996, 7.557], [3.048, 3.063, 2.134], [4.879, 0.285, 8.482], [9.557, 10.048, 4.052], [2.404, 8.272, 7.948], [9.676, 6.255, 0.944], [7.468, 9.657, 8.759], [1.826, 5.772, 4.675], [0.583, 1.699, 8.32], [5.997, 0.516, 6.252], [5.964, 2.642, 8.871], [2.926, 8.499, 5.539], [10.112, 10.352, 9.802], [0.125, 8.831, 1.888], [4.693, 6.086, 1.023], [10.023, 3.878, 1.291], [9.683, 4.239, 9.0], [1.455, 3.804, 7.075], [8.661, 1.082, 7.022], [7.593, 3.823, 0.517], [9.896, 5.585, 3.654], [5.268, 2.347, 4.1], [9.325, 3.478, 6.749], [4.053, 1.625, 0.114], [1.811, 5.733, 1.919], [10.225, 6.081, 6.265], [4.17, 4.473, 4.365], [1.493, 5.763, 8.572], [5.297, 3.578, 0.9], [3.466, 2.705, 7.504]], "Si": [[0.326, 6.37, 4.833], [0.32, 9.216, 3.407], [0.911, 0.768, 9.668], [4.429, 8.765, 4.994], [2.032, 9.319, 6.743], [3.747, 3.043, 0.701], [1.144, 1.31, 4.234], [1.724, 7.337, 9.059]], "Ti": [[6.608, 2.348, 10.439], [3.542, 6.039, 5.049], [5.094, 1.756, 7.506], [2.934, 4.507, 8.125], [5.287, 6.351, 7.517], [7.276, 7.714, 9.32], [8.397, 10.522, 10.268]]}}, "structure_relaxed_by_dft": {"cubic_cell_side_angstrom": 10.503, "positions_angstrom": {"Al": [[9.684, 10.362, 5.959], [8.423, 0.581, 3.152], [6.04, 0.779, 4.447], [8.96, 4.814, 0.005], [7.312, 10.382, 7.185], [6.265, 5.083, 0.841], [5.826, 3.937, 5.081], [8.075, 5.504, 3.76], [1.795, 1.943, 6.81], [3.835, 0.101, 9.822], [10.452, 4.763, 7.43], [4.603, 7.761, 0.34], [8.046, 2.736, 5.775], [9.376, 2.426, 8.211], [7.25, 7.795, 5.95], [3.644, 2.892, 3.731], [2.961, 5.668, 0.707], [10.324, 2.179, 1.532], [9.952, 7.948, 0.564], [0.179, 5.289, 2.015], [6.104, 7.113, 3.036], [5.806, 9.905, 1.614]], "O": [[7.842, 1.503, 4.514], [5.695, 5.589, 5.915], [4.327, 9.511, 0.615], [2.447, 2.162, 4.763], [4.682, 10.063, 4.148], [6.355, 2.943, 6.441], [8.314, 1.778, 9.52], [0.322, 7.813, 9.593], [1.519, 10.313, 3.676], [1.024, 1.733, 0.401], [7.437, 7.115, 4.319], [5.509, 8.275, 6.124], [8.33, 8.593, 0.246], [8.995, 0.971, 1.548], [2.609, 0.309, 6.77], [7.568, 4.121, 4.619], [0.367, 1.272, 5.667], [6.844, 5.604, 2.471], [2.185, 10.352, 9.461], [4.773, 5.03, 8.566], [8.174, 9.258, 6.121], [0.242, 2.127, 3.207], [5.453, 7.675, 9.263], [6.79, 10.423, 2.989], [3.4, 5.964, 6.852], [2.941, 4.147, 10.227], [6.58, 0.531, 0.483], [2.887, 7.172, 10.225], [4.555, 7.362, 3.952], [0.442, 9.298, 6.552], [0.42, 7.86, 4.285], [5.981, 8.153, 1.662], [7.378, 6.056, 10.18], [7.27, 6.989, 7.553], [3.038, 3.037, 2.141], [4.904, 0.277, 8.462], [9.549, 10.027, 4.043], [2.415, 8.252, 7.929], [9.661, 6.246, 0.939], [7.466, 9.628, 8.747], [1.811, 5.741, 4.684], [0.583, 1.697, 8.299], [5.984, 0.5, 6.232], [5.924, 2.667, 8.843], [2.919, 8.479, 5.525], [10.091, 10.336, 9.781], [0.15, 8.82, 1.877], [4.68, 6.073, 1.015], [9.994, 3.869, 1.283], [9.659, 4.23, 8.985], [1.443, 3.803, 7.058], [8.637, 1.08, 7.012], [7.57, 3.81, 0.512], [9.874, 5.579, 3.642], [5.265, 2.343, 4.098], [9.314, 3.47, 6.731], [4.015, 1.622, 0.083], [1.806, 5.724, 1.932], [10.179, 6.084, 6.257], [4.171, 4.471, 4.366], [1.478, 5.757, 8.541], [5.271, 3.565, 0.883], [3.456, 2.715, 7.494]], "Si": [[0.314, 6.358, 4.825], [0.339, 9.204, 3.399], [0.916, 0.767, 9.641], [4.423, 8.744, 4.977], [2.036, 9.309, 6.733], [3.718, 3.028, 0.696], [1.146, 1.322, 4.232], [1.716, 7.331, 9.04]], "Ti": [[6.592, 2.344, 10.402], [3.521, 6.033, 5.044], [5.083, 1.759, 7.479], [2.917, 4.506, 8.111], [5.291, 6.327, 7.515], [7.266, 7.706, 9.306], [8.383, 10.493, 10.262]]}}, "run_times": ["melt and quench on the learned potential PET-MAD-S 1.6 (with VASP's single points, to correct its pressure), 6 runs (97 to 102 atoms): 5,914 to 6,830 s each on 4 vCPUs (AMD EPYC).", "r²SCAN+rVV10 relaxation in VASP, 6 runs (97 to 102 atoms): 460 to 1,266 s each on 16 vCPUs (AMD EPYC).", "r²SCAN response to a field in VASP, 4 runs (97 to 102 atoms): 921 to 1,720 s each on 16 vCPUs (AMD EPYC, Intel Xeon).", "r²SCAN+rVV10 force constants in VASP, 4 runs (97 to 102 atoms): 472 to 968 s each on 16 vCPUs (AMD EPYC, Intel Xeon).", "r²SCAN+rVV10 elastic constants in VASP, 6 runs (97 to 102 atoms): 925 to 1,342 s each on 16 vCPUs (AMD EPYC).", "HSE06 levels in VASP, 4 runs (97 to 102 atoms): 122 to 226 s each on 16 vCPUs (AMD EPYC).", "r²SCAN optical spectrum in VASP, 4 runs (97 to 102 atoms): 384 to 673 s each on 16 vCPUs (AMD EPYC)."]}